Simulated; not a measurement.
{"formula": "TiCrPt6", "space_group": "P4/mmm", "property": "relaxed structure and formation energy", "method": {"name": "r²SCAN", "program": "our DFT code", "known_error": "On magnetic metals in our tests, it missed measured formation enthalpies by 0.08 eV per atom and volumes by 2% on average. Its competing phases and elements may have used any of our builds. Put on one zero, their energies agreed within 0.13 meV per atom in nine of ten, but about one magnetic run in fifty ended in another state."}, "notes": ["A learned potential took the relaxation's first steps, and DFT finished it. No distortion of lower symmetry was looked for, except any that an order of spins or orbitals brings, so the crystal may be unstable against one.", "The values with spin–orbit coupling rest on a further run, with no atom moved and the spins started along c. All the others leave it out. In our tests on six compounds, our DFT code and VASP differed by 0.01 eV per atom on average in the coupling's effect on the formation energy.", "The hull is built from a list of measured and predicted phases of these elements, in the same method. Most of those were relaxed by a learned potential and then loosely by DFT, which in a few left the potential's cell as it was.", "In our tests the cohesive energies of 22 transition metals missed by 0.4 eV per atom on average, and a compound carries its elements' errors in proportion.", "The states at the Fermi level are averaged over about 0.1 eV.", "A label such as Pt1 counts that element's sites, in the structure's order.", "The formation energy is relative to ω-Ti (lower in r²SCAN than its usual form), antiferromagnetic bcc Cr and fcc Pt.", "Our list of phases has no other structure of this formula, so none was compared.", "r²SCAN puts the magnetic metals Cr, Fe and Co too low in energy beside many of their compounds, so one that has been made can seem unstable, most of all where that element is among its competing phases. In our tests, the formation energies of CoSb, Co₂P, Zr₂Co, HfCo₂, FeGe, FeSi and Cr₃Si lay about 0.1 to 0.2 eV per atom above measured ones, but those of Pt's alloys with Cr or Fe (CrPt₃, FePt, FePt₃ and Fe₃Pt) lay about as far below.", "r²SCAN can give a metal moments that are too large, or that the real one lacks, and can choose the wrong order."], "caution": "Some of these results are doubtful; see the notes after them.", "structure": {"cell": {"a": 3.91, "c": 7.829}, "sites": [["Ti", "1a", 0, 0, 0], ["Cr", "1b", 0, 0, 0.5], ["Pt", "1c", 0.5, 0.5, 0], ["Pt", "1d", 0.5, 0.5, 0.5], ["Pt", "4i", 0, 0.5, 0.2461]], "relaxed_in": "r²SCAN", "before_relaxation": {"source": "a calculated one from the Alexandria database", "space_group": "P4/mmm", "cell": {"a": 3.933, "c": 7.883}, "sites": [["Ti", "1a", 0, 0, 0], ["Cr", "1b", 0, 0, 0.5], ["Pt", "1c", 0.5, 0.5, 0], ["Pt", "1d", 0.5, 0.5, 0.5], ["Pt", "4i", 0, 0.5, 0.2474]]}}, "values": {"formation_energy_eV_per_atom": -0.645, "energy_above_hull_meV_per_atom": 0, "cohesive_energy_eV_per_atom": 5.93, "band_gap_eV": 0.0, "states_at_fermi_level_per_eV_per_atom": 0.83, "unenhanced_sommerfeld_coefficient_mJ_per_K2_per_mol_of_atoms": 1.95, "density_g_per_cm3": 17.62, "volume_Å3_per_atom": 14.96, "magnetic_order": "ferromagnetic", "kind_of_order_is_decided_in_this_method": false, "net_moment_μB_per_formula_unit": 3.27, "formation_energy_with_spin_orbit_eV_per_atom": -0.626, "band_gap_with_spin_orbit_eV": 0.0, "states_at_fermi_level_with_spin_orbit_per_eV_per_atom": 0.86, "dimensions_of_bonding": 3, "is_polar": false, "nearest_neighbours_Å": {"Pt–Pt": 2.74, "Ti–Pt": 2.74, "Cr–Pt": 2.76}, "neighbours": {"Ti": "12 Pt (8 at 2.74 and 4 at 2.76 Å) [cuboctahedron]", "Cr": "12 Pt (4 at 2.76 and 8 at 2.79 Å) [cuboctahedron]", "Pt1": "8 Pt at 2.74 Å and 4 Ti at 2.76 Å [cuboctahedron]", "Pt2": "4 Cr at 2.76 Å and 8 Pt at 2.79 Å [cuboctahedron]", "Pt3": "2 Ti at 2.74 Å, 8 Pt (2 at 2.74, 4 at 2.76 and 2 at 2.79 Å) and 2 Cr at 2.79 Å [cuboctahedron]"}, "shortest_distances_of_other_pairs_Å": {"Ti–Ti": 3.91, "Cr–Cr": 3.91, "Ti–Cr": 3.91}, "lowest_mixture_of_other_formulas": [{"formula": "Ti2CrPt9", "space_group": "P4/mmm", "share_of_atoms": 0.5, "formation_energy_eV_per_atom": -0.745, "structure_is_from": "Alexandria"}, {"formula": "TiCr2Pt9", "space_group": "P4/mmm", "share_of_atoms": 0.5, "formation_energy_eV_per_atom": -0.544, "structure_is_from": "Alexandria"}], "energy_above_that_mixture_meV_per_atom": -1}, "notes_on_the_results": {"notes": ["The relaxed crystal is itself among the listed phases, one from Alexandria.", "The magnetic order is undecided, since the lowest states are too close to rank with confidence."]}, "run_times": {"relaxation_and_ground_state": ["The learned potential PET-OMat, first guess at the structure, which DFT may not use (8 atoms): 6 s on 4 vCPUs (AMD EPYC).", "Our DFT code, r²SCAN single point, 10 runs (spin-polarised): from 10 s (8 atoms, 64 k-points) to 38 s (16 atoms, 196 k-points, light settings) on 4 vCPUs (AMD EPYC), summing to 3.8 min.", "Our DFT code, r²SCAN single point, 4 runs (spin-polarised): from 15 s (16 atoms, 192 k-points, light settings) to 27 s (16 atoms, 392 k-points) on 16 vCPUs (AMD EPYC), summing to 85 s.", "Our DFT code, r²SCAN relaxation (8 atoms, 294 k-points, spin-polarised, 4 steps): 12 s on 16 vCPUs (AMD EPYC).", "Our DFT code, r²SCAN single point with band energies (8 atoms, 784 k-points, bands at 186 k-points, spin-polarised): 14 s on 16 vCPUs (AMD EPYC).", "Our DFT code, r²SCAN single point with density of states (8 atoms, 144 k-points, 1,152-point k-mesh for the density of states, spin-polarised): 27 s on 4 vCPUs (AMD EPYC).", "Our DFT code, r²SCAN+SOC single point with density of states (8 atoms, 144 k-points, 1,152-point k-mesh for the density of states): 23 s on 16 vCPUs (AMD EPYC).", "Together these used 53 vCPU-minutes."]}}